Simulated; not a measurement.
{"formula": "Co7Ir", "space_group": "Fm-3m", "property": "magnetic ground state among collinear orders", "method": {"name": "r²SCAN", "program": "dft", "known_error": "On metals of V to Ni other than oxides and halides in our tests, it told rightly whether a magnet has a net moment or is an antiferromagnet in 82 of 96, made strong magnets' net moments 14% too large on average, and gave moments to 13 of 22 that have no magnetic order. Its competing phases and elements may have used one too. Put on one zero, their energies agreed within 0.13 meV per atom in nine of ten, but about one magnetic run in fifty ended in another state."}, "notes": ["The moments are spins alone, and a site's is that within a sphere whose radius is about 0.4 of its atom's shortest bond.", "A label such as Co1 counts that element's sites, in the structure's order.", "The values with spin–orbit coupling rest on a further run, with no atom moved and the spins started along c. All the others leave it out.", "Moments that are too large can reverse the polarisation's sign, as they do in iron.", "r²SCAN puts the magnetic metals Cr, Fe and Co too low in energy beside many of their compounds, so one that has been made can seem unstable, most of all where that element is among its competing phases.", "In our tests r²SCAN made most magnetic metals' net moments too large, a few by over half. A weak moment can be several times too large, and even a large one may not be real.", "The magnetic orders were compared without spin–orbit coupling, which is strong on Ir, and can change which is lowest."], "caution": "Some of these results are doubtful; see the notes after them.", "values": {"magnetic_order": "ferromagnetic", "kind_of_order_is_decided_in_this_method": true, "net_moment_μB_per_formula_unit": 14.24, "magnetisation_T": 1.8, "site_moments_μB": {"Co1": 2.02, "Co2": 2.02, "Ir": 0.79}, "spin_polarisation_at_fermi_level_percent": -50, "with_spin_orbit": {"sizes_of_spin_moments_μB": {"Co": 2.01, "Ir": 0.8}, "net_spin_moment_μB_per_formula_unit": 14.2}, "without_it_on_the_same_k_points": {"sizes_of_spin_moments_μB": {"Co": 2.02, "Ir": 0.81}, "net_spin_moment_μB_per_formula_unit": 14.25}, "list_of_orders": [{"order": "parallel spins", "energy_meV_per_magnetic_atom": 0}, {"order": "spins opposed in all of the Co1–Co2 pairs at 2.53 Å, none of the Co2–Co2 pairs at 2.53 Å and all of the Co1–Ir pairs at 3.58 Å", "energy_meV_per_magnetic_atom": 163}, {"order": "spins opposed in 1/4 of the Co1–Co2 pairs at 2.53 Å, 1/4 of the Co2–Co2 pairs at 2.53 Å and half of the Co1–Ir pairs at 3.58 Å (0.3 μB on Ir)", "energy_meV_per_magnetic_atom": 166}]}, "structure": {"cell": {"a": 7.168}, "sites": [["Co", "4a", 0, 0, 0], ["Co", "24d", 0, 0.25, 0.25], ["Ir", "4b", 0.5, 0.5, 0.5]], "relaxed_in": "r²SCAN", "starting_structure": "a calculated one from the Alexandria database"}, "ground_state": {"method": "r²SCAN", "program": "dft", "energy_above_hull_meV_per_atom": 12}, "notes_on_the_results": {"notes": ["By their coarse meshes of k-points, the list's energies can be several meV off.", "The polarisation is averaged over about 0.1 eV, and is negative since it favours the minority spin.", "This is the lowest state found from 11 collinear starts. The list's distances and energies, per Co, are from rougher runs with fewer k-points, on the structure relaxed from parallel spins. With the two compared states relaxed and with the full k-points, the best other state lies 138 meV per Co higher. The list leaves out further states, from +253 up."]}}